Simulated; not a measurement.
{"formula": "Cs2Sb", "space_group": "Pnma", "property": "relaxed structure and ground state", "method": {"name": "r²SCAN", "program": "VASP 6.6.1", "in_general": "The crystal is relaxed with density functional theory in VASP, a plane-wave PAW code, using r²SCAN, a meta-GGA functional, with spin. DFT starts from a learned potential's guess (PET-MAD or PET-OMat) where that lies near the starting structure, and from the starting structure too where the guess goes far. A few collinear magnetic orders are tried wherever a moment survives, and the relaxation keeps the starting symmetry unless such an order lowers it. All this is at 0 K, for perfectly ordered crystals, without zero-point energy, spin–orbit coupling, a Hubbard U or long-range dispersion forces. VASP gives the energies, forces and stresses, and our own optimiser moves the atoms and the cell, with the stress corrected for the finite cutoff."}, "values": {"volume_Å3_per_atom": 49.57, "density_g_per_cm3": 4.33, "formation_energy_eV_per_atom": -0.585, "cohesive_energy_eV_per_atom": 1.89, "band_gap_eV": 0.52, "least_direct_gap_eV": 0.58, "magnetic_order": "none"}, "structure": {"cell": {"a": 16.409, "b": 6.455, "c": 11.231}, "sites": [["Cs", "4c", 0.0133, 0.25, 0.162], ["Cs", "4c", 0.211, 0.25, 0.8993], ["Cs", "4c", 0.2591, 0.25, 0.2328], ["Cs", "4c", 0.4432, 0.25, 0.9095], ["Sb", "4c", 0.1661, 0.25, 0.556], ["Sb", "4c", 0.3436, 0.25, 0.5841]], "relaxed_in": "r²SCAN", "starting_structure": "a measured one from the Crystallography Open Database", "before_relaxation": {"space_group": "Pnma", "cell": {"a": 15.985, "b": 6.319, "c": 10.995}, "sites": [["Cs", "4c", 0.0065, 0.25, 0.1743], ["Cs", "4c", 0.2044, 0.25, 0.9059], ["Cs", "4c", 0.2561, 0.25, 0.2398], ["Cs", "4c", 0.4393, 0.25, 0.9136], ["Sb", "4c", 0.1618, 0.25, 0.5629], ["Sb", "4c", 0.3436, 0.25, 0.5916]]}}, "measured": ["Measured at an unlisted temperature: a = 15.985 Å, b = 6.319 Å and c = 10.995 Å (Hirschle and Röhr, Zeitschrift für anorganische und allgemeine Chemie 626, 1992, 2000; COD 1526333). The relaxed volume is 7.1% larger. In the measured cell, the relaxed fractional coordinates put every atom within 0.18 Å of its measured place."], "notes_on_the_results": {"notes": ["Relaxed Cs₂Sb: space group Pnma, 24 atoms in the primitive cell, 49.57 Å³ per atom, 4.33 g/cm³", "Neighbours: Cs1 has 3 Sb (1 at 3.92 and 2 at 4.09 Å) and 10 Cs at 4.11 to 4.95 Å. Cs2 has 7 Cs (4 at 3.76 to 3.83, 1 at 4.38 and 2 at 4.94 Å) and 6 Sb at 3.93 to 4.19 Å. Cs3 has 6 Cs at 3.76 to 4.72 Å and 6 Sb at 3.94 to 4.18 Å. Cs4 has 4 Sb (1 at 3.68, 1 at 4.00 and 2 at 4.04 Å) and 9 Cs at 3.81 to 5.04 Å. Sb1 has 1 Sb at 2.93 Å and 9 Cs at 3.68 to 4.19 Å. Sb2 has 1 Sb at 2.93 Å and 10 Cs at 3.92 to 4.18 Å.", "DFT ends in this structure both from the starting structure and from a learned potential's guess.", "Formation energy: −0.585 eV per atom, from bcc Cs (space group Im-3m) and rhombohedral Sb (space group R-3m).", "Magnetism: no moments survive from a start with parallel spins.", "Band gap (r²SCAN): 0.52 eV, indirect, from a point near k = (0.34, 0.26, 0) to Γ. At their nearest, the two edges' k-points lie 0.29 Å⁻¹ apart. The least direct gap is 0.58 eV, at Γ. Here k is in the reciprocal axes of the conventional cell."]}, "run_times": {"this_calculation": ["VASP, r²SCAN single point, 2 runs (24 atoms, 6 k-points, spin-polarised, light settings): 23 to 25 min each on 4 vCPUs (AMD EPYC).", "The learned potential PET-OMat, finite-difference Hessian to precondition DFT's relaxation, 3 runs (24 atoms): 11 to 13 s each on 4 vCPUs (AMD EPYC), summing to 35 s.", "VASP, r²SCAN relaxation, 3 runs (24 atoms): from 23 min (6 k-points, 6 steps) to 47 min (24 k-points, 5 steps) on 16 vCPUs, summing to 1.7 h.", "VASP, r²SCAN single point with band energies (24 atoms, 24 k-points, bands at 99 k-points): 62 min on 16 vCPUs (AMD EPYC).", "Together these used 47 vCPU-hours."]}}